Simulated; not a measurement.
{"step": "Sc(acac)3* → Sc(acac)2* + acac*", "abbreviations": {"acac": "acetylacetonate, C5H7O2"}, "face": "ScSi(010)", "about": "Part of a network of reactions for the thermal atomic layer deposition of ScSi on itself. The slab was cut from the crystal at rev-vdW-DF2's lattice (a = 3.975, b = 9.870, c = 3.658 Å), and is 7.6 Å thick, with its lowest 50% of atoms held and Sc and Si outermost. In rev-vdW-DF2 it had the lowest surface energy of 26 endings of 9 low-index faces that aren't polar, each in its smallest cell, at chemical potentials midway between those of the film's equilibria with its two neighbouring solids. In rev-vdW-DF2's tests of this slab with Cl, CO and an adatom, a finer k-mesh than the energies' moved an energy of adsorption by up to 0.01 eV (0.6%), a wider cell (where the site was the same) by 0.007 eV (0.3%), and more held layers by 0.02 eV (1.1%), where the percentages are of those energies' mean size. Its low work function can bring the program's warning of density in the vacuum, but 7.5 Å more vacuum moved the energies of HN(CH₃)₂, CH₃ and Br by at most 0.001 eV (0.1% of their binding).", "method": "Plane-wave PAW DFT in our DFT code. rev-vdW-DF2 made the structures and vibrations, from starts that learned potentials proposed, and r²SCAN+rVV10, optB88-vdW and RPBE are single points on those structures. optB88-vdW is close kin to rev-vdW-DF2, so their agreement shows little, and RPBE has no dispersion, so it binds large fragments too weakly. A star marks what is adsorbed. Each fragment is alone in its cell on a clean face, where a film that grows is crowded and rough. Energies are electronic, with no zero-point energy unless they say so. The slab is Sc44Si44, with its lowest 44 atoms held, in a cell of 1.60 nm² by 27.5 Å, with a dipole correction. Its k-mesh is 2×2 shifted for structures and 2×2 shifted for energies, which are extrapolated from a Gaussian smearing of 0.2 eV. Each energy had a search for lower electronic states. rev-vdW-DF2's also tested for a magnet, and the other methods have spin only where it found one. Wavenumbers are with the slab held still, so by the reduced mass the stretch of a bond to one of its atoms is too low, by up to about half where that atom is much the lighter. Reactants and products are each at their lowest found, and apart, from runs that aren't among those timed here. For a metal complex that any cycle doses, a whole silane, H2, O2, O3 and N2O, that is only among the forms in which it lands from the gas. Free molecules and solids were relaxed in rev-vdW-DF2 too, in cells and meshes of their own, and each method has one cutoff for them and the slab. Atoms count as bonded within 1.22 times the sum of their covalent radii plus 0.1 Å, and hollows of different stacking aren't told apart.", "search": "The learned potential PET-MAD began 32 scans, and refined the lowest, which it also tried at 24 other places. Another learned potential climbed from 32 copies of the lowest tops. DFT tried 1 of the lowest paths, and a lower one may exist. Moves between sites and conformers are taken to be faster than the step. One calculator jumped between all these structures, which is the likely cause of any warning on its trajectory's energy.", "known_errors": ["Against 15 barriers of small molecules on Ru, Rh, Ir and NiAl, derived from measurements (three are those of functionals that match molecular beams, one of them RPBE), the mean absolute error was 0.41 eV (46% of the mean size) in rev-vdW-DF2, 0.50 (55%) in r²SCAN+rVV10, 0.35 (39%) in optB88-vdW and 0.16 (18%) in RPBE. On average rev-vdW-DF2 put the 7 from the gas 0.56 eV (77%) too low, the 5 splittings on the surface 0.29 eV (31%) too low and the 3 recombinations 0.28 eV (22%) too high. In rev-vdW-DF2, 29 differences between them of over 0.2 eV (0.87 on average) were 58% off, and 86% had the right sign. So rev-vdW-DF2 missed our pass mark (0.2 eV and 25%, with differences under 50% off and 85% right in sign). RPBE met it. Trends between faces are barely tested. No measured case had a halogen, a precursor or a large ligand, or was on Mo or a silicide.", "In all 26 whole reactions that were checked against tabulated enthalpies (of metal halides, carbonyls and RuO₄), all four methods put the way from the gaseous precursor to the film too far uphill, by a mean 1.6 to 1.9 eV a molecule (47% to 57% of the mean size). Their spread doesn't show this error, and how it's shared among the steps is unknown.", "A random 162 steps were searched again on PET-MAD alone, about three times as hard and from another seed. In rev-vdW-DF2 its top was over 0.1 eV lower (about 14% of a typical barrier) in 24, and that much higher in 11. Only 10 of the lower ones were converged saddles that lead to the products, and those were at most 0.5 eV lower.", "As a test of the program alone, VASP made r²SCAN+rVV10 single points on the same structures for 1099 steps of smaller fragments without spin. Its barriers differed from our DFT code's by a mean 0.004 eV (0.6% of their mean size), and by at most 0.03."], "outcome": "The top is a saddle that was converged on DFT's forces, with a negative curvature along its mode. DFT relaxations from its two sides gave the structures before and after it. Those could stop at 0.05 eV/Å, so either may be a shelf and no true minimum.", "top_above_the_reactants_eV": {"rev-vdW-DF2": 0.88, "r²SCAN+rVV10": 1.04, "optB88-vdW": 0.9, "RPBE": 0.71, "range": "0.33 eV, 37% of their mean size (0.16 eV without RPBE)"}, "top_above_the_free_molecule_eV": {"rev-vdW-DF2": -4.54, "r²SCAN+rVV10": -4.57, "optB88-vdW": -4.94, "RPBE": -1.49, "range": "3.45 eV, 89% of their mean size (0.40 eV without RPBE)", "signs": "agree"}, "reaction_energy_eV": {"rev-vdW-DF2": -0.85, "r²SCAN+rVV10": -0.88, "optB88-vdW": -0.78, "RPBE": -0.73, "range": "0.15 eV, 19% of their mean size (0.10 eV without RPBE)", "signs": "agree"}, "rates": {"about": "By transition-state theory, at kT/h over the highest in free energy of the top and the two sides, with no tunnelling, diffusion or count of equivalent paths. Where two fragments meet, a constant is per site, and is to be multiplied by both coverages. The adsorbate's atoms vibrate harmonically on a rigid slab, with imaginary modes and those under 50 cm⁻¹ raised to that, which understates the entropy of what is loosely bound.", "°C": [200, 300, 400], "forward": {"rev-vdW-DF2_zero_point_change_to_the_top_eV": -0.05, "rev-vdW-DF2_prefactor_over_the_top_at_300_°C_per_s": "5.1e+13", "log10_rate_constant_per_s": {"rev-vdW-DF2": [4.7, 6.4, 7.5], "r²SCAN+rVV10": [3.1, 5.0, 6.4], "optB88-vdW": [4.6, 6.2, 7.4], "RPBE": [6.6, 7.9, 8.8], "range": [3.5, 2.9, 2.4], "range_without_RPBE": [1.6, 1.4, 1.1]}}, "backward": {"rev-vdW-DF2_zero_point_change_to_the_top_eV": -0.03, "rev-vdW-DF2_prefactor_over_the_top_at_300_°C_per_s": "2.5e+14", "log10_rate_constant_per_s": {"rev-vdW-DF2": [-3.8, -0.6, 1.7], "r²SCAN+rVV10": [-5.7, -2.2, 0.4], "optB88-vdW": [-3.3, -0.1, 2.1], "RPBE": [-0.7, 2.0, 3.9], "range": [5.0, 4.2, 3.5], "range_without_RPBE": [2.4, 2.1, 1.7]}}, "from_the_gas": {"about": "Of an ideal gas that is trapped at every collision, and then either leaves or takes this step, on 15 sites a nm².", "collisions_per_site_and_s_at_10_Pa": [4400.0, 4000.0, 3700.0], "log10_chance_per_collision": {"rev-vdW-DF2": [0.0, 0.0, 0.0], "r²SCAN+rVV10": [0.0, 0.0, 0.0], "optB88-vdW": [0.0, 0.0, 0.0], "RPBE": [0.0, 0.0, 0.0], "range": [0.0, 0.0, 0.0], "range_without_RPBE": [0.0, 0.0, 0.0]}}}, "in_rev-vdW-DF2": {"apart": {"Sc(acac)3*": "Sc to 4 Sc and 1 Si; O to 1 Sc (×5); C to 1 Sc (×3); C to 2 Sc", "Sc(acac)2*": "Sc to 4 Sc and 1 Si; O to 1 Sc (×4); C to 1 Sc", "acac*": "O to 1 Sc (×2); C to 1 Sc (×2)"}, "along_the_path": {"before": {"eV_against_the_top_on_the_structures_mesh": -0.84, "parting_Sc1–O43_Å": 2.05, "bonded": "Sc to 4 Sc and 1 Si; O to 1 Sc (×5); C to 1 Sc (×3); C to 2 Sc"}, "top": {"eV_against_the_top_on_the_structures_mesh": 0.0, "parting_Sc1–O43_Å": 3.8, "bonded": "Sc to 4 Sc and 1 Si; O to 1 Sc (×5); C to 1 Sc (×3)"}, "after": {"eV_against_the_top_on_the_structures_mesh": -0.18, "parting_Sc1–O43_Å": 4.04, "bonded": "Sc to 4 Sc and 1 Si; O to 1 Sc (×3); C to 1 Sc (×4); O to 2 Sc (×2)"}}, "at_the_top": {"bonds_to_the_slab_Å": {"Sc1–Si(s)": [2.72], "Sc1–Sc(s)": [3.29, 3.31, 3.48, 3.59], "O7–Sc(s)": [2.19], "C20–Sc(s)": [2.53], "O21–Sc(s)": [2.09], "O29–Sc(s)": [2.15], "O35–Sc(s)": [2.03], "C36–Sc(s)": [2.58], "C38–Sc(s)": [2.56], "O43–Sc(s)": [2.02]}, "own_bonds_Å": {"C2–C6": 1.49, "Sc1–O7": 2.23, "C6–O7": 1.32, "C6–C8": 1.39, "C8–C10": 1.41, "C10–C11": 1.5, "Sc1–O15": 2.04, "C10–O15": 1.29, "C16–C20": 1.52, "Sc1–O21": 2.04, "C20–O21": 1.41, "C20–C22": 1.44, "C22–C24": 1.38, "C24–C25": 1.5, "Sc1–O29": 2.04, "C24–O29": 1.39, "C30–C34": 1.51, "C34–O35": 1.32, "C34–C36": 1.42, "C36–C38": 1.43, "C38–C39": 1.51, "C38–O43": 1.33}, "bader_charge_e": -2.43, "bader_charges_e": {"Sc1": 1.83, "C2": 0.0, "C6": 0.65, "O7": -1.25, "C8": -0.03, "C10": 0.75, "C11": 0.02, "O15": -1.19, "C16": 0.03, "C20": 0.24, "O21": -1.2, "C22": -0.05, "C24": 0.38, "C25": 0.03, "O29": -1.22, "C30": 0.01, "C34": 0.62, "O35": -1.2, "C36": -0.18, "C38": 0.52, "C39": 0.03, "O43": -1.21}, "work_function_eV": {"clean": 2.94, "with_it": 3.0}, "d_band_centre_of_the_bonded_atoms_when_clean_eV": 1.38, "largest_move_of_a_slab_atom_Å": 0.26, "wavenumbers_cm-1": "10i 42 49 55 62 69 70 90 92 98 102 106 110 119 131 134 150 157 165 166 177 179 182 196 201 222 227 237 246 251 252 271 297 299 304 336 351 360 378 399 406 432 435 443 488 497 503 504 523 552 613 618 633 640 782 793 807 824 835 853 894 908 930 947 968 981 989 991 993 997 1004 1009 1013 1015 1020 1059 1146 1155 1169 1187 1221 1253 1276 1290 1318 1326 1333 1340 1348 1349 1354 1356 1393 1398 1406 1406 1409 1414 1416 1416 1418 1430 1433 1438 1458 1461 1518 1527 2765 2865 2882 2896 2898 2929 2936 2938 2938 2939 2949 2985 2989 2993 3008 3015 3031 3033 3046 3054 3106", "structure_Å": "Sc1 0.00 0.00 2.22; C2 -4.33 0.82 3.28; H3 -4.22 1.86 2.92; H4 -4.84 0.82 4.25; H5 -4.96 0.29 2.55; C6 -2.98 0.19 3.36; O7 -2.21 0.28 2.29; C8 -2.59 -0.48 4.53; H9 -3.35 -0.56 5.31; C10 -1.36 -1.10 4.77; C11 -1.15 -1.94 5.99; H12 -0.91 -2.97 5.69; H13 -0.28 -1.57 6.55; H14 -2.03 -1.95 6.65; O15 -0.34 -0.98 3.98; C16 4.22 -0.10 3.19; H17 4.54 -1.04 2.73; H18 3.90 -0.31 4.22; H19 5.11 0.56 3.25; C20 3.11 0.56 2.39; O21 2.01 -0.30 2.20; C22 2.79 1.92 2.75; H23 3.62 2.50 3.17; C24 1.59 2.60 2.66; C25 1.36 3.92 3.34; H26 2.31 4.41 3.60; H27 0.77 4.61 2.71; H28 0.79 3.78 4.28; O29 0.42 2.00 2.21; C30 -6.21 -4.05 3.14; H31 -6.96 -4.17 2.33; H32 -6.11 -5.01 3.66; H33 -6.62 -3.30 3.84; C34 -4.92 -3.53 2.56; O35 -5.01 -2.31 2.07; C36 -3.77 -4.35 2.73; H37 -4.03 -5.27 3.27; C38 -2.36 -4.30 2.50; C39 -1.48 -5.25 3.27; H40 -2.04 -6.12 3.66; H41 -0.65 -5.61 2.64; H42 -1.03 -4.72 4.13; O43 -1.71 -3.37 1.82; Si(s) -0.16 -0.17 -0.48; Sc(s) -0.63 -2.89 0.18; Sc(s) 0.19 2.55 0.15; Sc(s) -2.80 0.38 0.18; Sc(s) 2.55 -0.58 0.20; Sc(s) -5.68 -1.83 0.22; Sc(s) -3.41 -4.87 0.24"}}, "notes": ["Whatever has over nine atoms other than H is in a wider cell than the rest. Each energy is taken against its own cell's clean slab."], "run_times": ["a search for a fragment's poses with the learned potential PET-MAD (131 atoms): 4,045 s on 16 vCPUs (AMD EPYC).", "a search for a step's saddles with the learned potential PET-MAD (131 atoms): 3,960 s on 16 vCPUs (Intel Xeon).", "rev-vdW-DF2 search for a saddle and its ends in our DFT code, with the learned potential PET-MAD choosing the steps (131 atoms): 3,407 s on 16 vCPUs (Intel Xeon).", "rev-vdW-DF2 relaxation of a slab in our DFT code (88 atoms): 95 s on 16 vCPUs (Intel Xeon).", "rev-vdW-DF2 single point on a slab in our DFT code, with a search for lower electronic states, 3 runs (88 to 131 atoms): 34 to 606 s each on 16 vCPUs (AMD EPYC, Intel Xeon).", "r²SCAN+rVV10 single point on a slab in our DFT code, with a search for lower electronic states, 2 runs (88 to 131 atoms): 173 to 175 s each on 16 vCPUs (AMD EPYC, Intel Xeon).", "optB88-vdW single point on a slab in our DFT code, with a search for lower electronic states, 2 runs (88 to 131 atoms): 49 to 103 s each on 16 vCPUs (AMD EPYC, Intel Xeon).", "RPBE single point on a slab in our DFT code, with a search for lower electronic states, 2 runs (88 to 131 atoms): 48 to 78 s each on 16 vCPUs (Intel Xeon).", "searches for saddles and their ends with a learned potential, and not DFT (131 atoms): 48 s on one shared H100.", "rev-vdW-DF2 force constants of an adsorbate by finite differences in our DFT code, 8 runs (131 atoms): 739 to 1,582 s each on 16 vCPUs (AMD EPYC, Intel Xeon)."]}